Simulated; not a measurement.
{"formula": "Ba2AgAu", "space_group": "Amm2", "property": "plasma frequency and Fermi velocity", "method": {"name": "r²SCAN", "program": "The DFT code and BoltzTraP2 26.3.1", "known_error": "In our tests on 28 metals, its plasma frequencies missed the measured ones by 13% in the median and were mostly too high, most of all in the magnets Fe and FeSn, at 1.7 and 2.6 times the measured."}, "notes": ["BoltzTraP2 interpolated the bands from 268 irreducible k-points. The sums over the Fermi surface are at 300 K, without spin–orbit coupling. The plasma frequency is Drude's, unscreened. All electrons are taken to have one mean free path λ, which isn't calculated. Correlations that make electrons heavier are left out."], "structure": {"cell": {"a": 4.925, "b": 4.6, "c": 12.328}, "sites": [["Ba", "2a", 0, 0, 0], ["Ba", "2b", 0.5, 0, 0.2737], ["Ag", "2a", 0, 0, 0.7056], ["Au", "2b", 0.5, 0, 0.5641]], "relaxed_in": "r²SCAN", "starting_structure": "a calculated one from the Open Quantum Materials Database"}, "values": {"plasma_frequency_eV": 3.78, "rms_fermi_velocity_1e5_m_per_s": 5.13, "resistivity_times_mean_free_path_1e-16_ohm_m2": 18.3, "lowest_plasma_frequency_eV": 3.03, "highest_plasma_frequency_eV": 4.5, "resistivity_times_mean_free_path_along_best_axis_1e-16_ohm_m2": 13.4, "resistivity_times_mean_free_path_along_worst_axis_1e-16_ohm_m2": 28.1}, "ground_state": {"method": "r²SCAN", "program": "dft", "energy_above_hull_meV_per_atom": 6, "magnetic_order": "none"}, "notes_on_the_results": {"notes": ["The plasma frequency is 4.50 eV along a, 3.68 along b and 3.03 along c, with a root mean square of 3.78. On their own k-mesh, these sums have 0.73 states per eV and atom at the Fermi level.", "The resistivity times λ is 13.4 × 10⁻¹⁶ Ω m² along a, 18.7 along b and 28.1 along c, with a harmonic mean of 18.3.", "The remaining notes are on the crystal's structure and ground state.", "The crystal lies 6 meV per atom above another structure of this formula, one from OQMD in space group Pmc2_1."]}, "run_times": {"this_property": ["r²SCAN single point with band energies, 3 runs (4 atoms, 320 k-points): from 28 s (bands at 112 k-points) to 70 s (bands at 320 k-points) on 4 vCPUs (Intel Xeon), summing to 2.2 min.", "BoltzTraP2, band interpolation and Boltzmann transport, 2 runs (4 atoms, 3 bands): 3 s (112 irreducible k-points) and 3 s (268 irreducible k-points) on 4 vCPUs (AMD EPYC).", "Together these used 9.2 vCPU-minutes."]}}